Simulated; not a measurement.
{"conductor": "Os (hcp)", "space_group": "P6_3/mmc (194)", "shape": "a free-standing wire along [10-10]", "atoms_in_the_bare_cut's_repeat": "Os24", "nominal_diameter_nm_at_r²SCAN's_lattice": 0.95, "series": ["The wires of Os (hcp) along [10-10]"], "about": "The ballistic conductance counts the channels that are open along the current, with the atoms at rest. It's the most that this perfect periodic structure could pass, with ideal contacts, and isn't a resistivity: a real line conducts far less once it's longer than a mean free path, and roughness can scatter its surface's states most.", "method": "Plane-wave PAW DFT in VASP, in r²SCAN, PBEsol, RPBE and PBEsol+SOC, at 450 eV, with the datasets Os, about 11 Å of vacuum and no dipole correction. The structure is r²SCAN's, and in PBEsol and RPBE it's scaled evenly to that method's own bulk volume, without being relaxed again. PBEsol+SOC adds spin–orbit coupling to PBEsol's converged potential from a run with no spin, without further self-consistency. The self-consistent run, which gives the work function, has a Gaussian smearing of 0.06 eV, and k-points that span 60 Å or more. In its fixed potential we took the bands and their slopes at 42 k-points in r²SCAN, on a mesh that is 3 times as fine near the Fermi level. Our own script then continued each level linearly across its cell of that mesh, found the chemical potential at 300 K, and averaged the number of open channels over the electrons' energies. The bulk's values are calculated likewise, along the same direction. The nominal diameter and cross-section are those of a cylinder that holds the conductor's atoms at the bulk's mean volume for an atom. The excess energy is at 0 K, over as much of the bulk crystal as its atoms make. 1 fΩ m² is 10⁻¹⁵ Ω m², and one quantum is 77.5 µS.", "structure_found_by": "Of the round cuts of about this diameter through the crystal, we took the one that breaks the fewest bonds for its girth, by a count of bonds and not by DFT. It keeps r²SCAN's bulk lattice along its axis, in the shortest repeat. PBEsol relaxed all its atoms, both as cut and from a shaken start with no symmetry. The shaken one ended no lower, to within 8 meV, so r²SCAN then relaxed the other. Longer repeats and other packings weren't searched, so it needn't be the lowest form, and a real wire might reconstruct or break up. r²SCAN's relaxation has 0.1 eV of smearing, and k-points that span 40 Å or more. With those it also tried a start with parallel moments and one with mixed signs. The cell is 0.084 eV lower with moments, so it was relaxed again with them, and the other methods start from those. Each method's final run also started from larger moments, whose state is taken, with no further relaxation, if it's over 3 meV lower. r²SCAN was also searched again with its final run's settings, from parallel and mixed moments, and the lowest settled state is taken if it's over 3 meV lower, in that method alone and with no further relaxation. Another magnetic order may be lower still.", "tests": "Our sums gave free electrons' exact conductance within 1% in one, two and three dimensions, but they can miscount at a node or a small gap, usually upwards, unless the mesh there is very fine. Several metals' bulk conductances are within about 1% of those that a second code, our DFT code, gave by another method, and CoSi's and CuAl2's within 3%. A finer mesh moved most tested bulks' by at most about 1%. In six wires, of Cu, Ru, Mo, NiAl, CoSi and NbAs, a cutoff of 600 eV, 5 Å more vacuum or denser k-points in the self-consistent run moved r²SCAN's conductance by at most 1.3%, its excess energy by 0.2% and its work function by 0.09 eV (2%). Two other settings matter more. ", "lab_check": "The conductance hasn't been checked against measurements. The work functions missed our check, on 24 clean faces of ten elements, in films of 1.5 nm or more, against Derry, Kern and Worth's recommended values (as arXiv:1902.07811 quotes them). On average r²SCAN's were 0.28 eV (5.9%) off, PBEsol's 0.20 eV (4.2%) and RPBE's 0.41 eV (8.7%), mostly too low, where our mark was 5%. Their changes between faces were 38 to 43% off, against a mark of 35%, though about 89% had the right sign.", "doubts": ["Some of these results are doubtful; see the notes after them."], "results": {"r²SCAN": {"ballistic_conductance_along": {"[10-10]": {"in_quanta_of_2e2_over_h": 4.95, "per_area_of_the_cross_section_per_fOhm_m2": 0.54, "the_bulk's_per_fOhm_m2": 1.12, "over_the_bulk's": 0.481, "quanta_with_the_chemical_potential_shifted_by_eV": {"-0.2": 6.58, "-0.1": 6.09, "+0.1": 5.35, "+0.2": 6.0}, "percent_in_the_up_spin": 58, "conductivity_over_the_bulk's_if_all_states_had_one_lifetime": 0.207}}, "density_of_states_at_the_chemical_potential_per_eV_and_atom_of_the_conductor": 0.707, "the_bulk's_density_of_states": 0.577, "work_function_eV": 4.69, "excess_energy_eV_per_atom": 1.479, "excess_energy_per_nominal_surface_J_m2": 4.01, "moments_in_the_atoms'_spheres_muB": {"least": -0.01, "most": 0.49, "sum": 2.58}}, "PBEsol": {"lengths_scaled_by": 0.9967, "ballistic_conductance_along": {"[10-10]": {"in_quanta_of_2e2_over_h": 6.82, "per_area_of_the_cross_section_per_fOhm_m2": 0.749, "the_bulk's_per_fOhm_m2": 1.14, "over_the_bulk's": 0.659, "quanta_with_the_chemical_potential_shifted_by_eV": {"-0.2": 5.83, "-0.1": 4.87, "+0.1": 5.82, "+0.2": 5.85}, "percent_in_the_up_spin": 49, "conductivity_over_the_bulk's_if_all_states_had_one_lifetime": 0.191}}, "density_of_states_at_the_chemical_potential_per_eV_and_atom_of_the_conductor": 1.59, "the_bulk's_density_of_states": 0.59, "work_function_eV": 4.76, "excess_energy_eV_per_atom": 1.549, "excess_energy_per_nominal_surface_J_m2": 4.23, "moments_in_the_atoms'_spheres_muB": {"least": 0.0, "most": 0.07, "sum": 0.52}}, "RPBE": {"lengths_scaled_by": 1.0085, "ballistic_conductance_along": {"[10-10]": {"in_quanta_of_2e2_over_h": 5.95, "per_area_of_the_cross_section_per_fOhm_m2": 0.638, "the_bulk's_per_fOhm_m2": 1.12, "over_the_bulk's": 0.571, "quanta_with_the_chemical_potential_shifted_by_eV": {"-0.2": 5.72, "-0.1": 5.51, "+0.1": 6.4, "+0.2": 6.02}, "percent_in_the_up_spin": 50, "conductivity_over_the_bulk's_if_all_states_had_one_lifetime": 0.191}}, "density_of_states_at_the_chemical_potential_per_eV_and_atom_of_the_conductor": 1.22, "the_bulk's_density_of_states": 0.629, "work_function_eV": 4.53, "excess_energy_eV_per_atom": 1.304, "excess_energy_per_nominal_surface_J_m2": 3.48, "moments_in_the_atoms'_spheres_muB": {"least": 0.0, "most": 0.25, "sum": 1.58}}, "PBEsol+SOC": {"lengths_scaled_by": 0.9967, "ballistic_conductance_along": {"[10-10]": {"in_quanta_of_2e2_over_h": 5.28, "per_area_of_the_cross_section_per_fOhm_m2": 0.58, "the_bulk's_per_fOhm_m2": 1.09, "over_the_bulk's": 0.531, "quanta_with_the_chemical_potential_shifted_by_eV": {"-0.2": 4.46, "-0.1": 4.98, "+0.1": 4.68, "+0.2": 4.56}, "conductivity_over_the_bulk's_if_all_states_had_one_lifetime": 0.111}}, "density_of_states_at_the_chemical_potential_per_eV_and_atom_of_the_conductor": 1.49, "the_bulk's_density_of_states": 0.603}}, "agreement_on_the_conductance_per_area": {"[10-10]": {"range_across_methods_as_percent_of_their_mean": 33, "it_is": "below the bulk's in every method"}}, "inside_the_wire": {"about": "In r²SCAN. The shares of the conductance along [10-10] weigh each state by its projections on the atoms' spheres, which favour d orbitals.", "a_bond_joins_atoms_of_the_ideal_cut_within_A": 3.21, "percent_of_the_bulk's_bonds_lost": 27, "mean_change_in_a_bond's_length_percent": -2.1, "widest_distance_across_between_nuclei_A": 8.1, "percent_of_atoms_that_lost_a_bond": 75, "percent_of_the_conductance_on_those": 83}, "structure_in_r²SCAN": {"repeat_A": [[4.7467, 0.0, 0.0]], "currents'_directions": {"[10-10]": [1.0, 0.0, 0.0]}, "atoms_A": [["Os", 3.187, 4.875, 7.383], ["Os", 1.56, 4.875, 9.504], ["Os", 0.795, 6.265, 7.373], ["Os", 3.952, 6.265, 9.515], ["Os", 0.795, 3.485, 7.373], ["Os", 3.952, 3.485, 9.515], ["Os", 3.153, 7.632, 7.348], ["Os", 1.594, 7.632, 9.54], ["Os", 3.153, 2.118, 7.348], ["Os", 1.594, 2.118, 9.54], ["Os", 1.578, 4.875, 5.312], ["Os", 3.169, 4.875, 11.575], ["Os", 3.961, 6.241, 5.306], ["Os", 3.961, 3.509, 5.306], ["Os", 0.786, 6.241, 11.581], ["Os", 0.786, 3.509, 11.581], ["Os", 1.674, 7.383, 5.255], ["Os", 1.674, 2.367, 5.255], ["Os", 3.073, 7.383, 11.633], ["Os", 3.073, 2.367, 11.633], ["Os", 0.829, 8.818, 7.494], ["Os", 3.918, 8.818, 9.393], ["Os", 3.918, 0.932, 9.393], ["Os", 0.829, 0.932, 7.494]], "their_moments_muB": [-0.01, -0.01, 0.02, 0.02, 0.02, 0.02, 0.0, -0.01, -0.01, 0.0, 0.1, 0.1, -0.02, -0.02, -0.02, -0.02, 0.07, 0.07, 0.07, 0.07, 0.49, 0.49, 0.49, 0.49]}, "notes_on_the_results": {"doubts": ["It has moments in r²SCAN, unlike the bulk in these runs. r²SCAN tends to overestimate a metal's moments, so they may be too large or spurious.", "The methods differ by over half on the largest moment, which is part of their spread.", "PBEsol's state has some spin, which PBEsol+SOC leaves out, so their difference needn't have the size, or even the sign, of spin–orbit coupling's own effect."]}, "run_times": ["r²SCAN relaxation of a bulk crystal, in VASP, 2 runs (2 atoms): 18 to 80 s each on 16 vCPUs (AMD EPYC, Intel Xeon).", "r²SCAN bands of a bulk crystal, in VASP (2 atoms): 145 s on 16 vCPUs (AMD EPYC).", "PBEsol relaxation of a bulk crystal, in VASP, 2 runs (2 atoms): 9 to 31 s each on 16 vCPUs (AMD EPYC, Intel Xeon).", "PBEsol bands of a bulk crystal, in VASP (2 atoms): 44 s on 16 vCPUs (Intel Xeon).", "RPBE relaxation of a bulk crystal, in VASP, 2 runs (2 atoms): 13 to 30 s each on 16 vCPUs (AMD EPYC, Intel Xeon).", "RPBE bands of a bulk crystal, in VASP (2 atoms): 77 s on 16 vCPUs (AMD EPYC).", "PBEsol bands with spin–orbit coupling of a bulk crystal, in VASP (2 atoms): 180 s on 16 vCPUs (Intel Xeon).", "PBEsol relaxation of a wire, in VASP, 2 runs (24 atoms): 386 to 552 s each on 32 vCPUs (AMD EPYC, Intel Xeon).", "r²SCAN relaxation of a wire, in VASP, 2 runs (24 atoms): 679 to 1,419 s each on 32 vCPUs (AMD EPYC, Intel Xeon).", "r²SCAN single point of a wire, in VASP, 5 runs (24 atoms): 558 to 2,332 s each on 32 vCPUs (AMD EPYC, Intel Xeon).", "r²SCAN bands of a wire, in VASP (24 atoms): 3,451 s on 32 vCPUs (AMD EPYC).", "r²SCAN single point of a bulk crystal, in VASP (2 atoms): 87 s on 16 vCPUs (AMD EPYC).", "PBEsol bands of a wire, in VASP (24 atoms): 1,867 s on 32 vCPUs (AMD EPYC).", "PBEsol single point of a wire, in VASP (24 atoms): 307 s on 32 vCPUs (AMD EPYC).", "PBEsol single point of a bulk crystal, in VASP (2 atoms): 47 s on 16 vCPUs (Intel Xeon).", "RPBE bands of a wire, in VASP (24 atoms): 1,640 s on 32 vCPUs (AMD EPYC).", "RPBE single point of a wire, in VASP (24 atoms): 526 s on 32 vCPUs (Intel Xeon).", "RPBE single point of a bulk crystal, in VASP (2 atoms): 27 s on 16 vCPUs (AMD EPYC).", "PBEsol bands with spin–orbit coupling of a wire, in VASP (24 atoms): 5,856 s on 32 vCPUs (Intel Xeon)."]}